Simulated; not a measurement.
{"formula": "LiGe", "space_group": "I4_1/a", "property": "Seebeck coefficient against doping and temperature", "of": {"carriers": "electrons"}, "method": {"name": "Boltzmann equation at a constant relaxation time, on r²SCAN's bands with spin–orbit coupling", "program": "The DFT code and BoltzTraP2 26.3.1", "known_error": "In our tests on six undoped semimetals at 300 K, it had the wrong sign in four, and missed the measured coefficients by 9 to 177 μV/K. In later tests with the DFT code on ScAs and WSi₂, whose bands overlap by over 1 eV, it had the right signs, and missed their small coefficients by up to 7 μV/K. Our only test on a doped crystal whose bands overlap by over 0.1 eV in r²SCAN was Cu₃SbSe₄, which is really a semiconductor, and there it missed measured coefficients by up to 340 μV/K."}, "notes": ["BoltzTraP2 interpolated the bands from 700 k-points that symmetry leaves distinct, and misses further points near the edges by about 6 meV.", "Each mass is that of one parabolic band with as many electrons and the same conductivity or Seebeck coefficient. Those are of the electrons alone, and count the undoped crystal's own among them.", "The values without an axis are for grains of all orientations side by side.", "While one sign of carrier conducts, the coefficient depends on how the relaxation time changes with energy, and not on its length. The second set of values has scattering in proportion to the density of states, which in doped crystals missed measurements by more, nearly always falling short, and sometimes had the wrong sign. Among undoped semimetals it had the measured sign in CoSi, NbP, NbAs, TaAs and ScAs, but on r²SCAN's bands not in Fe₂VAl.", "Doping only moves the Fermi level in the static crystal's bands, which is crude at 10²¹ per cm³. Phonon drag and polarons are left out, and whether the crystal can be so doped or so heated isn't calculated."], "caution": "Some of these results are doubtful; see the notes after them.", "structure": {"origin_choice": 2, "cell": {"a": 9.741, "c": 5.757}, "sites": [["Li", "16f", 0.0796, 0.115, 0.428], ["Ge", "16f", 0.1072, 0.0516, 0.891]], "relaxed_in": "r²SCAN", "starting_structure": "a measured one from the Crystallography Open Database"}, "values": {"net_doping_per_cm3": [1e+18, 1e+19, 1e+20, 1e+21], "seebeck_coefficient_microvolt_per_K": {"300 K": [-3, -4, -12, -44], "600 K": [-3, -4, -19, -66], "900 K": [2, 1, -14, -76]}, "seebeck_coefficient_with_scattering_by_density_of_states_microvolt_per_K": {"300 K": [25, 25, 23, -24], "600 K": [45, 45, 42, -18], "900 K": [47, 47, 45, -5]}, "seebeck_coefficient_by_axis_microvolt_per_K": {"a": {"300 K": [-5, -6, -12, -39], "600 K": [-4, -5, -18, -59], "900 K": [4, 2, -11, -69]}, "c": {"300 K": [2, 1, -12, -52], "600 K": [-1, -3, -22, -79], "900 K": [-1, -3, -20, -88]}}, "conductivity_over_relaxation_time_1e18_per_ohm_m_s": {"300 K": [28, 28, 29, 58], "600 K": [32, 33, 33, 59], "900 K": [39, 39, 40, 60]}, "conductivity_over_relaxation_time_by_axis_1e18_per_ohm_m_s": {"a": {"300 K": [30, 30, 31, 57], "600 K": [34, 34, 34, 57], "900 K": [40, 40, 40, 59]}, "c": {"300 K": [25, 25, 25, 59], "600 K": [30, 30, 30, 61], "900 K": [38, 38, 38, 63]}}, "undoped_seebeck_coefficient_microvolt_per_K": {"300 K": -3, "600 K": -3, "900 K": 2}, "undoped_seebeck_coefficient_with_scattering_by_density_of_states_microvolt_per_K": {"300 K": 25, "600 K": 45, "900 K": 47}, "undoped_seebeck_coefficient_by_axis_microvolt_per_K": {"a": {"300 K": -5, "600 K": -3, "900 K": 4}, "c": {"300 K": 2, "600 K": -1, "900 K": -1}}, "undoped_conductivity_over_relaxation_time_1e18_per_ohm_m_s": {"300 K": 28, "600 K": 32, "900 K": 39}, "undoped_conductivity_over_relaxation_time_by_axis_1e18_per_ohm_m_s": {"a": {"300 K": 30, "600 K": 34, "900 K": 40}, "c": {"300 K": 25, "600 K": 30, "900 K": 38}}, "undoped_carriers_of_each_sign_per_cm3": {"300 K": 1.5e+20, "600 K": 1.8e+20, "900 K": 2.5e+20}, "fermi_level_above_the_conduction_band_bottom_eV": {"300 K": [0.12, 0.12, 0.14, 0.29], "600 K": [0.1, 0.1, 0.13, 0.28], "900 K": [0.09, 0.09, 0.11, 0.27]}, "conductivity_mass_in_electron_masses": {"300 K": [0.36, 0.36, 0.38, 0.52], "600 K": [0.41, 0.42, 0.43, 0.54], "900 K": [0.47, 0.47, 0.48, 0.56]}, "seebeck_mass_in_electron_masses": {"300 K": [0.84, 0.85, 0.91, 1.7], "600 K": [1.1, 1.1, 1.1, 1.5], "900 K": [1.2, 1.2, 1.3, 1.4]}, "highest_power_factor_over_relaxation_time_1e10_W_per_m_K2_s": {"300 K": 11, "600 K": 26, "900 K": 34}, "doping_at_that_power_factor_per_cm3": {"300 K": 1e+21, "600 K": 1e+21, "900 K": 1e+21}, "seebeck_coefficient_at_that_power_factor_microvolt_per_K": {"300 K": -44, "600 K": -66, "900 K": -76}, "overlap_of_these_bands_eV": 0.43}, "ground_state": {"method": "r²SCAN", "program": "dft", "energy_above_hull_meV_per_atom": 0, "magnetic_order": "none"}, "notes_on_the_results": {"notes": ["The undoped crystal's own electrons and holes change the coefficient by 10 μV/K or more up to 10²⁰ per cm³ at 300 K, up to 10²¹ at 600 K and up to 10²¹ at 900 K, and the second set's often at heavier doping and lower temperature too. Those values, of which some even have their sign reversed, hang on the overlap, and on giving electrons and holes the same relaxation time. r²SCAN can close a real gap. HSE06 gives these bands no gap.", "The bands have an overlap of 0.43 eV, against an overlap of 0.42 eV without spin–orbit coupling. A narrow gap or an overlap can change much with the method, and these results with it.", "Within 0.3 eV of their bottom, the conduction bands have minima at a point near k = (0.28, 0.56, 0) (4 valleys), at a point near k = (0.99, 0, 0.29) (2 valleys, 0.18 eV higher) and at a point near k = (1, 0, 0.17) (2 valleys, 0.24 eV higher). Here k is in the reciprocal axes of the conventional cell. Valleys with a barrier of under 15 meV between them count as one.", "If the real crystal has a gap, even HSE06 may leave it too narrow or closed, since the structure was relaxed without one, which can move the bonds that set it.", "The undoped values hang on the overlap, and the coefficient above all on the assumption that electrons and holes have the same relaxation time. At 300 and 600 K the two sets disagree even in its sign, so the bands alone don't settle it.", "The highest power factor is sought among the dopings of 10¹⁷ to 10²¹ per cm³ that give the coefficient the carriers' own sign, and leave the Fermi level within 0.5 eV of the overlap. At 300, 600 and 900 K it is still rising at one of those limits. At 300, 600 and 900 K its coefficient is under 100 μV/K in size, so the carriers' own conduction of heat would leave a poor thermoelectric."]}, "run_times": {"this_property": ["r²SCAN+SOC single point with band energies, 4 runs (16 atoms, 180 k-points): from 19 s (bands at 28 k-points) to 99 s (bands at 262 k-points) on 16 vCPUs (AMD EPYC), summing to 4.7 min.", "BoltzTraP2, band interpolation and Boltzmann transport (16 atoms, 8 bands, 700 irreducible k-points): 14 s on 4 vCPUs (Intel Xeon).", "BoltzTraP2, band interpolation and search for valleys (16 atoms, 8 bands, 700 irreducible k-points): 12 s on 4 vCPUs (Intel Xeon).", "Together these used 77 vCPU-minutes."]}}